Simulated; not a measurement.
{"formula": "BaSF6", "space_group": "C2", "property": "large polarons", "method": {"name": "r²SCAN, by Fröhlich's model and Feynman's solution of it, from the band masses, the Born charges and the vibrations at Γ", "program": "dft", "known_error": "In our tests on six simple semiconductors and halides, the electrons' coupling lay within 20% of the value that follows from measurements in five (listed by Devreese, arXiv:cond-mat/0004497) and was half of it in CuCl (whose measured phonon we took from memory), and holes, edges of d or f bands and compounds of Pb, Bi or Po weren't tested."}, "notes": ["Masses are in electron masses, at the polar phonons' energy from each band edge, and α is the Fröhlich coupling. The model leaves out short-range forces, which can trap a carrier whatever its α.", "Here k is in the reciprocal vectors of the cell that is given.", "The remaining notes are on the crystal's structure and ground state.", "The gap of a halide in r²SCAN is typically 25 to 35% too narrow, by our tests."], "caution": "Some of these results are doubtful; see the notes after them.", "structure": {"cell": {"a": 6.283, "b": 7.353, "c": 5.308, "beta": 100.02}, "sites": [["Ba", "2a", 0, 0, 0], ["S", "2b", 0, 0.5464, 0.5], ["F", "4c", 0.0593, 0.395, 0.7152], ["F", "4c", 0.1763, 0.7127, 0.8575], ["F", "4c", 0.2327, 0.0294, 0.5523]], "relaxed_in": "r²SCAN", "starting_structure": "a calculated one from the Alexandria database"}, "values": {"electron_frohlich_coupling": 11.5, "electron_polaron_binding_meV": null, "electron_polaron_mass_m_e": null, "hole_frohlich_coupling": 14.9, "hole_polaron_binding_meV": null, "hole_polaron_mass_m_e": null, "mean_longitudinal_polar_phonon_meV": 37}, "ground_state": {"method": "r²SCAN", "program": "dft", "energy_above_hull_meV_per_atom": 119, "magnetic_order": "none"}, "notes_on_the_results": {"notes": ["ε∞ is 2.43 and ε₀ is too large to be sure of, and 1/ε∞ − 1/ε₀, as a mean over directions, is 0.358. The longitudinal polar modes that screen most lie between 13 and 96 meV. One mean stands for them only roughly.", "Electrons, at the zone-boundary point k = (0, 0, 0.5): the conductivity mass is 2.1, and α uses ⟨√m⟩² = 2.4. Summed over the polar modes, α is 11.54, and with a mean phonon of 37 meV the length √(ħ/2mω) is 6.6 Å. The polaron is bound by 625 meV, and its mass is 890. With the band's anisotropy, the coupling is taken to add to the polaron's mass as α = 13.07 would in a round band. By direction and band, the masses run from about 1.3 to 7.1 or more, so one mass stands for them only roughly. The polaron's binding and mass count as no value, since so strongly coupled a carrier may well trap itself and hop, which a large polaron's model doesn't describe.", "Holes, at a point near k = (0.63, 0, 0.16): the conductivity mass is 3.8, and α uses ⟨√m⟩² = 3.9. Summed over the polar modes, α is 14.91, and with a mean phonon of 36 meV the length √(ħ/2mω) is 5.2 Å. The polaron is bound by 958 meV, and its mass is 3600. The polaron's binding and mass count as no value, since so strongly coupled a carrier may well trap itself and hop, which a large polaron's model doesn't describe.", "The lowest vibration at Γ, at 26 cm⁻¹, is too near zero to tell whether the crystal would distort.", "In this method a strain lowers the structure's energy, so it is mechanically unstable, and these values are for it undistorted.", "The remaining notes are on the crystal's structure and ground state.", "The crystal's relaxation moved far from the starting structure."]}, "run_times": {"this_property": ["r²SCAN DFPT Γ-point phonons, permittivity and Born charges with their ground state (8 atoms, 81 k-points, further k-points of its own for the field's response): 27 s on 16 vCPUs (Intel Xeon).", "r²SCAN single point with band energies, 3 runs (8 atoms, 81 k-points): from 11 s (bands at 1 k-point) to 24 s (bands at 197 k-points) on 4 vCPUs (Intel Xeon), summing to 57 s.", "Together these used 11 vCPU-minutes."]}}